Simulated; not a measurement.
{"material": "amorphous Sn₄₄In₂₁Ga₁₈Al₁₇ oxide", "family": "amorphous oxide semiconductors", "design": {"base": "Sn", "second": "In", "second_percent": 21, "third": "Al", "third_percent": 17, "fourth": "Ga", "fourth_percent": 18}, "nominal_atomic_percent": {"Al": 6.25, "Ga": 6.62, "In": 7.72, "O": 63.24, "Sn": 16.18}, "method": "The learned potential PET-MAD-S 1.6 cooled 6 melts of about 99 atoms (starting temperature 3100 to 3900 K) at 69 to 87 K/ps, with its pressure corrected to DFT's, to 45% of their starting temperature, and then to 300 K in a few ps. r²SCAN+rVV10 then relaxed each glass's atoms and volume at 0 K. Springs kept the hot anions from pairing. So fast a quench leaves more disorder than a real glass has, and the composition may really crystallise or unmix. VASP then calculated the cells in r²SCAN+rVV10 at one k-point, without spin. A cell counts as relaxed if no force is over 0.15 eV/Å. A learned potential proposes how the ions follow a strain or a field, and directions in which it slides are pinned. That can leave one cell's modulus a fifth too high. The moduli are Voigt's averages, an upper bound. Neighbours are counted within 1.32 times the cation's usual distance to its three nearest anions, and their means are over the cations. The mean bond length averages each kind of bond's median. The formation energy is from the elements' crystals and molecules, whose runs had their own cutoff and k-meshes, with no correction. The electrons' responses are plain r²SCAN's. ε∞ is from our DFT code, by perturbation theory on a 3×3×3 mesh, with the cells as VASP had relaxed them. The ions' part of κ is VASP's, with Born charges from a finite field at one k-point. The spectrum is VASP's, of independent electrons on a 3×3×3 mesh, with the empty bands raised by HSE06's shift. Tauc's line is fitted where α is 30,000 to 200,000 per cm, and no gap is given where it ends well below the cells' lowest transitions. The index is at 633 nm, from our DFT code's ε∞, with that spectrum's dispersion.", "check_against_measurements": {"summary": "Against measurements on dense films and bulk glasses of oxides and oxynitrides, this method's mean error, and its root-mean-square error in a change, were: density 1% low and 5% (45 cases); Young's modulus 18% low and 21% (29 cases); index 1% high and 3% (34 cases); dielectric constant κ 3% low and 37% (76 cases); Tauc gap 13% low and 23% (31 cases, and 1 with no value). Over amorphous materials of all sorts, they were 1% high and 2% for 50 bond lengths, and 1% high and 13% for 53 coordination numbers. No formation energy or thermal conductivity was compared. Those cases had ε∞ from VASP's finite field at one k-point, so the index and κ with our DFT code's ε∞ haven't been compared with measurements.", "properties": {"density": {"bar": "met", "least_change_taken_as_resolved": "12%"}, "Young's modulus": {"bar": "missed, with an error in a change of 21% (23% among films), against a bar of 11% and 64% for predicting no change", "least_change_taken_as_resolved": "26%"}, "refractive index": {"bar": "missed, with an error in a change of 4.1% among films, against a bar of 3.5% and 19% for predicting no change", "least_change_taken_as_resolved": "7%"}, "dielectric constant κ": {"bar": "missed, with an error in a change of 37% (45% among films), against a bar of 15% and 90% for predicting no change", "least_change_taken_as_resolved": "57%"}, "mean bond length": {"bar": "missed, with an error in a change of 2.7% among films, against a bar of 2% and 22% for predicting no change", "least_change_taken_as_resolved": "4%"}, "mean coordination number": {"bar": "missed, with an error in a change of 13% (15% among films), against a bar of 10% and 69% for predicting no change", "least_change_taken_as_resolved": "17%"}}}, "density_g_per_cm3": {"mean": 5.921, "standard_error": 0.059, "cells": 6}, "youngs_modulus_gpa": {"mean": 131.436, "standard_error": 5.183, "cells": 6}, "refractive_index": {"mean": 2.018, "standard_error": 0.013, "cells": 4}, "static_dielectric_constant": {"mean": 12.998, "standard_error": 0.728, "cells": 4}, "tauc_gap_ev": {"mean": 2.674, "standard_error": 0.018, "cells": 4}, "mean_coordination": {"mean": 5.358, "standard_error": 0.038, "cells": 6}, "mean_bond_length_angstrom": {"mean": 2.023, "standard_error": 0.004, "cells": 6}, "formation_energy_ev_per_atom": {"mean": -2.02, "standard_error": 0.007, "cells": 6}, "reuss_lower_bound_on_youngs_modulus_gpa": 124.049, "neighbours": {"Al": {"O": {"number": 4.595, "median_distance_angstrom": 1.812}}, "Ga": {"O": {"number": 4.692, "median_distance_angstrom": 1.908}}, "In": {"O": {"number": 5.609, "median_distance_angstrom": 2.152}}, "O": {"Al": {"number": 0.453, "median_distance_angstrom": 1.812}, "Ga": {"number": 0.488, "median_distance_angstrom": 1.908}, "In": {"number": 0.688, "median_distance_angstrom": 2.152}, "Sn": {"number": 1.485, "median_distance_angstrom": 2.066}}, "Sn": {"O": {"number": 5.802, "median_distance_angstrom": 2.066}}}, "spectrum": {"note": "Near and below the gap it includes the defect states that so fast a quench leaves.", "photon_energy_ev": [1.7, 2.2, 2.7, 3.2, 3.7, 4.2, 4.7, 5.2, 5.7], "epsilon_2": [0.0, 0.0, 0.027, 0.124, 0.359, 0.725, 0.996, 1.283, 1.482]}, "notes_on_the_results": {"remarks": ["HSE06's highest filled and lowest empty levels at Γ, which may be a defect's, lie 2.47, 2.41, 2.57, 2.70 eV apart in the cells. It puts the six levels on each side of the gap 1.14 eV further apart, on average, than r²SCAN does.", "Tauc's line is fitted to the cells' mean r²SCAN spectrum of independent electrons, raised by that much, where α is 30,000 to 200,000 cm⁻¹. α first reaches 10,000 cm⁻¹ at 3.25 eV and 100,000 cm⁻¹ at 4.60 eV.", "The cells' own indices are 2.001, 2.056, 2.003, 2.011, and those cells' mean density is 5.876 g/cm³."]}, "run_times": ["r²SCAN response to a field in our DFT code, 4 runs (98 to 103 atoms): 31 to 36 s each on one H100."]}